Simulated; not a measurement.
{"formula": "BiCuIrO5", "space_group": "P-1", "property": "electric field gradients and quadrupole couplings", "method": {"name": "r²SCAN+U (U = 3 eV on Cu)", "program": "dft", "known_error": "These runs use the DFT code's usual PAW data, as the ground state did."}, "notes": ["Spin–orbit coupling is left out, which can move the gradients at and beside Bi and Ir. In our tests it moved some heavy elements' by next to nothing, and Bi's in Bi₂Se₃ by over half.", "The gradients are those of the magnetic state, whose order, uneven filling of the orbitals or slight distortion can give a site a gradient or an asymmetry that the structure's symmetry forbids. Where it makes a site's atoms differ, the largest is given. An NQR line leaves out the hyperfine field of that order, which would split it.", "The gradient at Ir depends on how its open d shell is filled, which spin–orbit coupling, left out here, can change. In our tests on four salts of Fe with nearly degenerate d orbitals, the splittings were mostly 1.6 to 3 times too large.", "The remaining notes are on the crystal's structure and ground state.", "The magnetic orders were compared without spin–orbit coupling, which is strong on Ir, and can change which is lowest.", "r²SCAN+U can choose the wrong magnetic order, or give one to a crystal that really has none.", "With a U, an order of the d orbitals can distort a crystal far more than it really does."], "caution": "Some of these results are doubtful; see the notes after them.", "values": {"sites": {"Bi": {"Vzz_1e21_V_per_m2": 14.1, "asymmetry": 0.58, "Vzz_axis": "at 77° to its shortest bond (to O)", "isotope": "209Bi", "quadrupole_coupling_size_MHz": 143, "highest_NQR_line_MHz": 23.2}, "Cu": {"Vzz_1e21_V_per_m2": -9.54, "asymmetry": 0.28, "isotope": "63Cu", "quadrupole_coupling_size_MHz": 50.8, "highest_NQR_line_MHz": 25.7}, "Ir1": {"Vzz_1e21_V_per_m2": -5.94, "asymmetry": 0.2, "isotope": "191Ir", "quadrupole_coupling_size_MHz": 117, "highest_NQR_line_MHz": 59.0}, "Ir2": {"Vzz_1e21_V_per_m2": 9.05, "asymmetry": 0.83, "isotope": "191Ir", "quadrupole_coupling_size_MHz": 179, "highest_NQR_line_MHz": 98.9}, "O1": {"Vzz_1e21_V_per_m2": -7.23, "asymmetry": 0.73, "isotope": "17O", "quadrupole_coupling_size_MHz": 4.48, "highest_NQR_line_MHz": 1.24}, "O2": {"Vzz_1e21_V_per_m2": 5.62, "asymmetry": 0.84, "isotope": "17O", "quadrupole_coupling_size_MHz": 3.48, "highest_NQR_line_MHz": 0.945}, "O3": {"Vzz_1e21_V_per_m2": 4.62, "asymmetry": 0.81, "isotope": "17O", "quadrupole_coupling_size_MHz": 2.86, "highest_NQR_line_MHz": 0.78}, "O4": {"Vzz_1e21_V_per_m2": -5.81, "asymmetry": 0.62, "isotope": "17O", "quadrupole_coupling_size_MHz": 3.6, "highest_NQR_line_MHz": 1.01}, "O5": {"Vzz_1e21_V_per_m2": -6.57, "asymmetry": 0.57, "isotope": "17O", "quadrupole_coupling_size_MHz": 4.07, "highest_NQR_line_MHz": 1.16}}}, "structure": {"cell": {"a": 6.04, "b": 6.136, "c": 6.279, "alpha": 102.08, "beta": 117.78, "gamma": 100}, "sites": [["Bi", "2i", 0.1589, 0.4846, 0.8206], ["Cu", "2i", 0.3465, 0.9995, 0.6356], ["Ir", "1a", 0, 0, 0], ["Ir", "1h", 0.5, 0.5, 0.5], ["O", "2i", 0.0275, 0.9156, 0.2943], ["O", "2i", 0.177, 0.3356, 0.172], ["O", "2i", 0.2617, 0.6617, 0.5609], ["O", "2i", 0.3086, 0.9222, 0.0538], ["O", "2i", 0.4202, 0.3336, 0.7086]], "relaxed_in": "r²SCAN+U (U = 3 eV on Cu)", "starting_structure": "a calculated one from the Alexandria database"}, "ground_state": {"method": "r²SCAN+U", "program": "dft", "energy_above_hull_meV_per_atom": 20, "magnetic_order": "antiferromagnetic", "kind_of_order_is_decided_in_this_method": false}, "notes_on_the_results": {"notes": ["The gradients are for atoms at rest. Vzz is the tensor's principal value of largest size. A coupling is the size of eQVzz/h, for the isotope's tabulated quadrupole moment Q (Stone, IAEA, INDC(NDS)-0833, 2021, and for Bi arXiv:2503.19488). A site's number counts its element's sites in the structure's order.", "By Löwdin's projections in the DFT code, Bi's p orbital along the axis of Vzz holds 0.55 electrons, and the two across it 0.56 each on average. These counts move charge from anions to cations, so they compare only between sites with like neighbours, and to about 0.03 electron. In our tests an imbalance of under 0.2 electron followed the gradient poorly.", "The gradient at Ir1 and Ir2 is less sure than the known error says.", "At Cu, Ir1, Ir2, O1, O2, O3, O4 and O5, a coarser mesh of k-points may change the gradient by up to a quarter, or by 0.04 × 10²¹ V/m² where it is small.", "Where the asymmetry is near 1, Vzz's sign and axis say little.", "The remaining notes are on the crystal's structure and ground state.", "The crystal's relaxation began in space group C2/c with 16 atoms in the primitive cell, and didn't keep that symmetry.", "The electrons with a U may settle in several states, and this is the lowest that a search found in this cell.", "The crystal comes out as a metal with its U, which suits insulators: a U favours moments, and an order of charges or orbitals that would open a gap can be missed."]}, "run_times": {"this_property": ["r²SCAN+U single point with electric field gradients (32 atoms, 288 k-points, spin-polarised): 89 s on 16 vCPUs (Intel Xeon).", "r²SCAN+U single point with electric field gradients on a coarser k-mesh as a check (32 atoms, 140 k-points, spin-polarised): 2.0 min on 16 vCPUs (Intel Xeon).", "r²SCAN+U single point (32 atoms, 224 k-points, spin-polarised): 2.9 min on 16 vCPUs (AMD EPYC).", "Together these used 1.7 vCPU-hours."]}}